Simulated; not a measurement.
{"formula": "ScAlO3", "space_group": "P2_1/m", "property": "Seebeck coefficient against doping and temperature", "of": {"carriers": "electrons"}, "method": {"name": "Boltzmann equation at a constant relaxation time, on HSE06's bands with spin–orbit coupling", "program": "The DFT code and BoltzTraP2 26.3.1", "known_error": "In our only tests with gaps over 1 eV in r²SCAN, on three oxides and TiCoSb, whose gaps reach 2.2 eV, it fell short of all 14 measured coefficients, typically by a third. Our tests had bands that were fitted to HSE06's levels at fewer k-points."}, "notes": ["Each mass is that of one parabolic band with as many electrons and the same conductivity or Seebeck coefficient.", "The values without an axis are for grains of all orientations side by side. In so low a symmetry the axes are the conductivity's principal ones, which are found anew at each doping and temperature.", "While one sign of carrier conducts, the coefficient depends on how the relaxation time changes with energy, and not on its length. The second set of values has scattering in proportion to the density of states, which in doped crystals missed measurements by more, nearly always falling short, and sometimes had the wrong sign.", "Doping only moves the Fermi level in the static crystal's bands, which is crude at 10²¹ per cm³. Phonon drag and polarons are left out, and whether the crystal can be so doped or so heated isn't calculated.", "The remaining notes are on the crystal's structure and ground state.", "The gap in r²SCAN is typically 20 to 30% too narrow, by our tests."], "caution": "Some of these results are doubtful; see the notes after them.", "values": {"net_doping_per_cm3": [1e+18, 1e+19, 1e+20, 1e+21], "seebeck_coefficient_microvolt_per_K": {"300 K": [-622, -425, -236, -91], "600 K": [-722, -524, -328, -148], "900 K": [-777, -578, -381, -192]}, "seebeck_coefficient_with_scattering_by_density_of_states_microvolt_per_K": {"300 K": [-558, -361, -174, -41], "600 K": [-658, -460, -266, -98], "900 K": [-716, -518, -321, -137]}, "seebeck_coefficient_by_axis_microvolt_per_K": {"best conducting": {"300 K": [-633, -436, -246, -102], "600 K": [-736, -538, -341, -159], "900 K": [-787, -589, -391, -200]}, "second": {"300 K": [-604, -407, -216, -55], "600 K": [-685, -487, -290, -104], "900 K": [-738, -540, -342, -156]}, "third": {"300 K": [-600, -403, -218, -71], "600 K": [-697, -498, -303, -120], "900 K": [-752, -554, -357, -170]}}, "conductivity_over_relaxation_time_1e18_per_ohm_m_s": {"300 K": [0.013, 0.13, 1.3, 11], "600 K": [0.011, 0.11, 1.0, 9.0], "900 K": [0.0086, 0.086, 0.85, 7.7]}, "conductivity_over_relaxation_time_by_axis_1e18_per_ohm_m_s": {"best conducting": {"300 K": [0.026, 0.26, 2.5, 23], "600 K": [0.022, 0.22, 2.2, 21], "900 K": [0.019, 0.19, 1.9, 18]}, "second": {"300 K": [0.0083, 0.082, 0.77, 4.9], "600 K": [0.0052, 0.052, 0.5, 3.6], "900 K": [0.0035, 0.035, 0.34, 2.7]}, "third": {"300 K": [0.0061, 0.06, 0.55, 3.9], "600 K": [0.004, 0.04, 0.38, 3.0], "900 K": [0.0029, 0.029, 0.28, 2.3]}}, "fermi_level_above_the_conduction_band_bottom_eV": {"300 K": [-0.12, -0.06, 0.0, 0.11], "600 K": [-0.31, -0.19, -0.07, 0.08], "900 K": [-0.52, -0.34, -0.16, 0.04]}, "conductivity_mass_in_electron_masses": {"300 K": [2.1, 2.1, 2.2, 2.7], "600 K": [2.7, 2.7, 2.7, 3.1], "900 K": [3.3, 3.3, 3.3, 3.7]}, "seebeck_mass_in_electron_masses": {"300 K": [2.7, 2.7, 2.8, 3.2], "600 K": [2.9, 2.9, 3.0, 3.0], "900 K": [3.0, 3.0, 3.0, 3.0]}, "highest_power_factor_over_relaxation_time_1e10_W_per_m_K2_s": {"300 K": 9.3, "600 K": 20, "900 K": 28}, "doping_at_that_power_factor_per_cm3": {"300 K": 5e+20, "600 K": 8e+20, "900 K": 1e+21}, "seebeck_coefficient_at_that_power_factor_microvolt_per_K": {"300 K": -127, "600 K": -164, "900 K": -192}, "gap_of_these_bands_eV": 6.76}, "structure": {"cell": {"a": 5.157, "b": 3.236, "c": 7.434, "beta": 107.38}, "sites": [["Sc", "2e", 0.0477, 0.25, 0.3257], ["Al", "2e", 0.475, 0.25, 0.8347], ["O", "2e", 0.1943, 0.25, 0.6122], ["O", "2e", 0.6507, 0.25, 0.1063], ["O", "2e", 0.7651, 0.25, 0.7575]], "relaxed_in": "r²SCAN", "starting_structure": "a calculated one from the Alexandria database"}, "ground_state": {"method": "r²SCAN", "program": "dft", "energy_above_hull_meV_per_atom": 31, "magnetic_order": "none"}, "notes_on_the_results": {"notes": ["HSE06's levels were calculated at every k-point. A rough fit to them, from r²SCAN's bands, served only to choose the first of those k-points.", "The bands have a gap of 6.76 eV, against a gap of 5.43 eV in r²SCAN with spin–orbit coupling.", "Within 0.3 eV of their bottom, the conduction bands have minima at a point near k = (0.08, 0, −0.07) (2 valleys), at Γ (one valley, 0.07 eV higher) and at the zone-boundary point k = (0, 0, 0.5) (one valley, 0.26 eV higher). Here k is in the reciprocal axes of the conventional cell. Valleys with a barrier of under 15 meV between them count as one. Where two bands cross, the interpolation can make the crossing look like a valley.", "The sums count the calculated bands' states within 1.2 eV of the band edges, with BoltzTraP2's limit on the Fermi function's argument (fd._FD_XMAX) set to 60. For the second set, our script finds the mean squared velocity at each energy in bins of 0.005 meV, on up to eight randomly shifted k-meshes.", "BoltzTraP2 interpolated the bands from 352 k-points that symmetry leaves distinct, and misses further points near the edges by about 1 meV. As a check, the sums were repeated with those further points in the interpolation, with other random shifts. That changes the given tables of Seebeck coefficients and conductivities by 1% or less, with a coefficient's size taken as at least 86 μV/K and at most 500.", "The highest power factor is sought among the dopings of 10¹⁷ to 10²¹ per cm³ that give the coefficient the carriers' own sign, and leave the Fermi level within 0.5 eV of the gap. At 900 K it is still rising at one of those limits.", "The remaining notes are on the crystal's structure and ground state.", "Another structure of this formula, a measured one (COD 1544886) in space group Pnma, lies 17 meV per atom below the crystal."]}, "run_times": {"this_property": ["r²SCAN+SOC single point with band energies, 6 runs (10 atoms, 80 k-points): from 6 s (bands at 14 k-points) to 16 s (bands at 135 k-points) on 16 vCPUs (AMD EPYC), summing to 58 s.", "Gaussian-process model of a hybrid's correction to the bands, 4 runs: 2 to 3 s each on 4 vCPUs (AMD EPYC), summing to 11 s.", "HSE06+SOC single point with band energies, 3 runs (10 atoms, 50 k-points, light settings): from 46 s (bands at 20 k-points) to 55 s (bands at 26 k-points) on 16 vCPUs (AMD EPYC), summing to 2.5 min.", "HSE06+SOC single point with band energies, 3 runs (10 atoms, 50 k-points, light settings): from 2.1 min (bands at 17 k-points) to 13 min (bands at 187 k-points) on 16 vCPUs (Intel Xeon), summing to 28 min.", "BoltzTraP2, band interpolation and Boltzmann transport, 2 runs (10 atoms, 12 bands): 35 s (352 irreducible k-points) and 35 s (392 irreducible k-points) on 4 vCPUs (AMD EPYC).", "BoltzTraP2, band interpolation and search for valleys (10 atoms, 12 bands, 352 irreducible k-points): 8 s on 4 vCPUs (AMD EPYC).", "Together these used 8.4 vCPU-hours."]}}